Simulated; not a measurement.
{"formula": "K2RaAm2O7", "space_group": "I4/mmm", "property": "electric field gradients and quadrupole couplings", "method": {"name": "r²SCAN", "program": "dft", "known_error": "In our tests on 74 crystals, none a known magnet or with a U, 83 quadrupole couplings lay typically 10% from the measured ones, but small ones can be far off, and in four salts with nearly degenerate d orbitals Fe's Mössbauer splittings were mostly 1.6 to 3 times too large."}, "notes": ["The gradients are for atoms at rest. Vzz is the tensor's principal value of largest size. A coupling is the size of eQVzz/h, for the isotope's tabulated quadrupole moment Q (Stone, IAEA, INDC(NDS)-0833, 2021). A site's number counts its element's sites in the structure's order.", "Spin–orbit coupling is left out, which can move the gradients at and beside Am. In our tests it moved some heavy elements' by next to nothing, and Bi's in Bi₂Se₃ by over half.", "We haven't compared a gradient at Ra with measurement, so the known error doesn't cover it.", "The gradients are those of the magnetic state, whose order, uneven filling of the orbitals or slight distortion can give a site a gradient or an asymmetry that the structure's symmetry forbids. Where it makes a site's atoms differ, the largest is given. An NQR line leaves out the hyperfine field of that order, which would split it.", "The remaining notes are on the crystal's structure and ground state.", "Nearly all the compounds of Am and Ra from which the hull is built are copies of like elements' compounds, so a missing competing phase is likelier than usual.", "A partly filled 5f shell has several states in r²SCAN, and a calculation can end in one that is up to 0.1 eV per atom above the lowest, with another gap and another ranking of the magnetic orders. In our tests against measurement, r²SCAN bound trivalent americium too weakly, by about 0.8 eV for each Am atom, and tetravalent by 0.4. So it can make americium divalent where it really isn't.", "r²SCAN puts the filled 5f levels of americium too high and the empty ones too low, so the real gap may be much wider than r²SCAN's, as it was by 1.5 to 2 eV in our tests of three dioxides.", "With spin–orbit coupling a gap in r²SCAN is usually too narrow, so it needn't be nearer the real one than the gap without.", "r²SCAN can choose the wrong magnetic order, or give one to a crystal that really has none."], "caution": "The crystal's structure or ground state is in some doubt; see the notes after the results.", "values": {"sites": {"K": {"Vzz_1e21_V_per_m2": -1.08, "asymmetry": 0.0, "Vzz_axis": "along c (towards a neighbouring O)", "isotope": "39K", "quadrupole_coupling_size_MHz": 1.57, "highest_NQR_line_MHz": 0.787}, "Ra": {"Vzz_1e21_V_per_m2": -4.24, "asymmetry": 0.0}, "Am": {"Vzz_1e21_V_per_m2": null}, "O1": {"Vzz_1e21_V_per_m2": 6.98, "asymmetry": 0.0, "isotope": "17O", "quadrupole_coupling_size_MHz": 4.32, "highest_NQR_line_MHz": 1.3}, "O2": {"Vzz_1e21_V_per_m2": 5.21, "asymmetry": 0.0, "isotope": "17O", "quadrupole_coupling_size_MHz": 3.22, "highest_NQR_line_MHz": 0.967}, "O3": {"Vzz_1e21_V_per_m2": 5.14, "asymmetry": 0.19, "isotope": "17O", "quadrupole_coupling_size_MHz": 3.18, "highest_NQR_line_MHz": 0.948}}}, "structure": {"cell": {"a": 4.337, "c": 21.927}, "sites": [["K", "4e", 0, 0, 0.1908], ["Ra", "2a", 0, 0, 0], ["Am", "4e", 0, 0, 0.4003], ["O", "2b", 0, 0, 0.5], ["O", "4e", 0, 0, 0.3114], ["O", "8g", 0, 0.5, 0.0936]], "relaxed_in": "r²SCAN", "starting_structure": "a guess, made by putting other elements into another crystal's structure, with its cell estimated from like compounds, by learned potentials and a fit to DFT's volumes"}, "ground_state": {"method": "r²SCAN", "program": "dft", "energy_above_hull_meV_per_atom": 0, "magnetic_order": "antiferromagnetic"}, "notes_on_the_results": {"notes": ["In 10²¹ V/m², Vzz comes out as +21.4 (asymmetry 0.00) at Am. That isn't given as a value, since the f shell may be partly filled, and this calculation can't be relied on for which of its orbitals are filled.", "The remaining notes are on the crystal's structure and ground state.", "The ground state's moments on americium are the spins alone, without the orbital moments that spin–orbit coupling brings. The real moments on americium, and their order, may be quite different, or they may vanish."]}, "run_times": {"this_property": ["r²SCAN single point with electric field gradients (24 atoms, 100 k-points, spin-polarised): 25 s on 16 vCPUs (Intel Xeon)."]}}